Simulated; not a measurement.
{"formula": "Sr2SnS3F2", "space_group": "Pnma", "property": "relaxed structure and ground state", "method": {"name": "PBEsol", "program": "VASP 6.6.1", "in_general": "The crystal is relaxed with density functional theory in VASP, a plane-wave PAW code, using PBEsol, a GGA functional, with spin. DFT starts from a learned potential's guess (PET-MAD or PET-OMat) where that lies near the starting structure, and from the starting structure too where the guess goes far. A few collinear magnetic orders are tried wherever a moment survives, and the relaxation keeps the starting symmetry unless such an order lowers it. All this is at 0 K, for perfectly ordered crystals, without zero-point energy, spin–orbit coupling, a Hubbard U or long-range dispersion forces. VASP gives the energies, forces and stresses, and our own optimiser moves the atoms and the cell, with the stress corrected for the finite cutoff."}, "values": {"volume_Å3_per_atom": 20.39, "density_g_per_cm3": 4.36, "formation_energy_eV_per_atom": -2.209, "band_gap_eV": 2.0, "least_direct_gap_eV": 2.0, "magnetic_order": "none"}, "structure": {"cell": {"a": 5.894, "b": 18.805, "c": 5.887}, "sites": [["Sr", "8d", 0.2465, 0.0736, -0.003], ["Sn", "4c", 0.346, 0.25, 0.5716], ["S", "4c", 0.2588, 0.25, -0.0167], ["S", "8d", 0.2577, 0.6319, -0.0128], ["F", "8d", 0.0009, 0.4995, 0.2527]], "relaxed_in": "PBEsol", "starting_structure": "a measured one from the Crystallography Open Database", "before_relaxation": {"space_group": "Pnma", "cell": {"a": 5.936, "b": 18.842, "c": 5.949}, "sites": [["Sr", "8d", 0.247, 0.0736, 0.002], ["Sn", "4c", 0.335, 0.25, 0.553], ["S", "4c", 0.245, 0.25, 0.001], ["S", "8d", 0.246, 0.6338, 0.006], ["F", "8d", 0.027, 0.503, 0.232]]}}, "measured": ["Measured at an unlisted temperature: a = 5.936 Å, b = 18.842 Å and c = 5.949 Å (Inorganic Chemistry 45, 917, 2006; COD 4343867). The relaxed volume is 1.9% smaller. In the measured cell, the relaxed fractional coordinates put every atom within 0.21 Å of its measured place."], "notes_on_the_results": {"notes": ["Relaxed Sr₂SnS₃F₂: space group Pnma, 32 atoms in the primitive cell, 20.39 Å³ per atom, 4.36 g/cm³", "Neighbours: Sr has 4 F (3 at 2.50 and 1 at 2.51 Å) and 5 S at 3.09 to 3.32 Å [1 more S at 3.87 Å]. Sn has 4 S (2 at 2.36, 1 at 2.45 and 1 at 2.48 Å) [SnS₄, with angles of 99, 103, 110 and 141°]. S1 has 2 Sn at 2.45 and 2.48 Å (94° apart) and 2 Sr at 3.32 Å. S2 has 1 Sn at 2.36 Å and 4 Sr at 3.09 to 3.20 Å. F has 4 Sr (3 at 2.50 and 1 at 2.51 Å). The shortest Sn–Sn distance is 3.62 Å.", "DFT ends in this structure both from the starting structure and from a learned potential's guess.", "Formation energy: −2.209 eV per atom, from fcc Sr (space group Fm-3m), white Sn (space group I4_1/amd; PBEsol puts this form 30 meV per atom lower than grey Sn), orthorhombic S₈ (space group Fddd) and F₂ molecules.", "Magnetism: no moments survive from a start with parallel spins.", "Band gap (PBEsol): 2.00 eV, direct, at Γ."]}, "run_times": {"this_calculation": ["The learned potential PET-MAD, first guess at the structure, which DFT may not use (32 atoms): 13 s on 4 vCPUs (Intel Xeon).", "VASP, PBEsol single point, 3 runs (32 atoms): from 3.3 min (32 k-points) to 12 min (9 k-points, spin-polarised, light settings) on 32 vCPUs, summing to 20 min.", "The learned potential PET-OMat, finite-difference Hessian to precondition DFT's relaxation, 2 runs (32 atoms): 12 to 13 s each on 4 vCPUs (AMD EPYC).", "VASP, PBEsol relaxation, 2 runs (32 atoms, 9 k-points): 3.8 min (4 steps) and 12 min (10 steps) on 32 vCPUs.", "VASP, PBEsol single point with band energies (32 atoms, 16 k-points, bands at 52 k-points): 15 min on 32 vCPUs (Intel Xeon).", "Together these used 27 vCPU-hours."]}}